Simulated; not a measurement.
{"formula": "YAl7N8", "space_group": "Cm", "property": "point defect", "of": {"defect": "Y on Al's site", "site": ["Al", "2a", 0.0957, 0, 0.6747]}, "method": {"name": "HSE06 supercell at one k-point, with the atoms held where r²SCAN left them after a search in PBEsol, and corrected for its size", "program": "VASP 6.6.1, with our DFT code for the band gap and the permittivities, and pydefect 0.10.1 for the correction", "known_error": "This sort of defect wasn't checked systematically, but donors' levels deeper than 0.1 eV were 0.3 eV from measured ones on average, and anion vacancies' 0.5 eV."}, "notes": ["An electron that might trap itself beside it wasn't sought.", "The remaining notes are on the crystal's structure and ground state.", "The gap in r²SCAN is typically 20 to 30% too narrow, by our tests."], "caution": "Some of these results are doubtful; see the notes after them.", "structure": {"cell": {"a": 10.182, "b": 6.377, "c": 7.505, "beta": 132.21}, "sites": [["Y", "2a", 0, 0, 0], ["Al", "2a", 0.0957, 0, 0.6747], ["Al", "2a", 0.5066, 0, 0.017], ["Al", "2a", 0.5782, 0, 0.6701], ["Al", "4b", 0.2526, 0.2555, 0.5069], ["Al", "4b", 0.3453, 0.2474, 0.1841], ["N", "2a", 0.219, 0, 0.0078], ["N", "2a", 0.285, 0, 0.6752], ["N", "2a", 0.7011, 0, 0.0124], ["N", "2a", 0.7467, 0, 0.6391], ["N", "4b", 0.0348, 0.2706, 0.1953], ["N", "4b", 0.4445, 0.2547, 0.5126]], "relaxed_in": "r²SCAN", "starting_structure": "an ordered model of a disordered alloy, made by putting other elements into a structure from the Materials Project or the Crystallography Open Database and relaxing it with the learned potential PET-OMat"}, "values": {"stable_charges": null, "transition_levels": null}, "ground_state": {"method": "r²SCAN", "program": "our DFT code", "energy_above_hull_meV_per_atom": 152, "magnetic_order": "none"}, "notes_on_the_results": {"notes": ["Charges from +2 to −2 were calculated, in a supercell of 64 atoms whose images lie 9.8 Å apart. There, at one mean-value k-point, away from Γ, VASP relaxed 18 defect structures with PBEsol, and then, with r²SCAN, the best at each charge that the defect held. A relaxation stops, often at its first step in the second functional, once it is predicted to gain under 4 meV more in the first or 8 meV in the second, and that gain is counted. One that runs out of steps may have up to 50 meV left. The size correction (after Kumagai and Oba) uses a static permittivity of 8.8 to 10.2 by axis. Of three sites it is on the one that is lowest at a charge of 0, by 0.04 and 0.56 eV in PBEsol. Its other charges were started only there, and on another site its levels may differ. Of the five sites that Al has, only three were calculated.", "VASP then ran HSE06 on three of the defect's structures and on the perfect cell, with the atoms held. Those are the states that were stable in r²SCAN or might become so, and the hybrid hasn't tested any other charge. The valence-band top is the perfect cell's highest level, moved by r²SCAN's step from its k-point to the true top, and the gap of 4.5 eV is HSE06's by our DFT code.", "Its levels in HSE06 aren't settled, since the study in r²SCAN, with self-interaction taken out, traps a hole on it, and the hybrid binds it less than that study does, and by under 0.6 eV if at all, on a structure from that study.", "Counting from the valence-band top, the study from r²SCAN's energies, in the same gap, has (+1/0) at 0.52 eV. That study's energy at a charge of +1 isn't plain r²SCAN's, whose self-interaction tends to spread a carrier. The trapped hole's energy is taken from its orbital, as calculated in the same structure without that carrier. Not all of that study's levels are settled.", "These further numbers aren't settled. By HSE06's own states, at +1, 0 and −1, (+1/0) lies 0.27 eV above the valence-band top."]}, "run_times": {"this_property": ["Our DFT code, r²SCAN single point (16 atoms, 45 k-points): 6 s on 4 vCPUs (AMD EPYC).", "Our DFT code, HSE06 single point with band energies (16 atoms, 3×3×3 k-mesh, bands at 1 k-point): 25 s on 16 vCPUs (AMD EPYC).", "Our DFT code, r²SCAN single point with band energies (16 atoms, 108 k-points, bands at 4 k-points): 12 s on 4 vCPUs (AMD EPYC).", "Our DFT code, r²SCAN DFPT Γ-point phonons, permittivity and Born charges with their ground state (16 atoms, 45 k-points, 45-point k-mesh for the density and further k-points of its own for the field's response): 26 s on 16 vCPUs (AMD EPYC).", "pydefect, finite-size charge corrections, 25 runs: 2 to 3 s each on 4 vCPUs (AMD EPYC), summing to 62 s.", "Its runs, timed or not, include those on the perfect crystal, and the semilocal search for the defect's structures."]}}